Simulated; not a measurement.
{"formula": "AgZn(SO4)2", "space_group": "C2/m", "property": "refractive index and optical absorption", "method": {"name": "r²SCAN by independent particles, moved to HSE06's gap, without excitons, local fields, phonons or spin–orbit coupling", "program": "dft", "known_error": "We have no test on magnets, and in our tests on 54 other crystals with direct gaps over 1.2 eV, it missed the refractive index measured below the gap by 3% on average."}, "notes": ["The onsets share the error of HSE06's gap. We have no test on such magnets, and in our tests on 44 magnetic insulators of 3d metals HSE06 missed the measured gap by 0.7 eV on average.", "The remaining notes are on the crystal's structure and ground state.", "r²SCAN can choose the wrong magnetic order, or give one to a crystal that really has none."], "caution": "Some of these results are doubtful; see the notes after them.", "structure": {"cell": {"a": 8.066, "b": 5.295, "c": 6.884, "beta": 92.79}, "sites": [["Ag", "2a", 0, 0, 0], ["Zn", "2c", 0, 0, 0.5], ["S", "4i", 0.3478, 0, 0.2678], ["O", "4i", 0.2392, 0, 0.4307], ["O", "4i", 0.2575, 0, 0.075], ["O", "8j", 0.0443, 0.2711, 0.7226]], "relaxed_in": "r²SCAN", "starting_structure": "a calculated one, made by putting other elements into a structure from the Materials Project or the Crystallography Open Database and relaxing it with the learned potential PET-OMat"}, "values": {"refractive_index_at_long_wavelengths": 2.06, "electronic_permittivity": 4.24, "refractive_index_at_589_nm": 2.0, "refractive_index_at_589_nm_by_polarisation": {"at 7° from b": 1.5, "at 13° from a": 2.28, "at 17° from c": 2.39}, "birefringence_at_long_wavelengths": 0.387, "birefringence_at_589_nm": 0.895, "abbe_number": null, "onset_of_direct_absorption_at_1_per_μm_eV": 1.72, "onset_above_band_gap_eV": 0.28, "onset_of_direct_absorption_at_10_per_μm_eV": 1.86, "direct_absorption_at_589_nm_per_μm": 27, "efficiency_of_an_ideal_solar_cell_0.5_μm_thick_by_direct_absorption_percent": 22.9}, "ground_state": {"method": "r²SCAN", "program": "dft", "energy_above_hull_meV_per_atom": 7, "magnetic_order": "antiferromagnetic"}, "notes_on_the_results": {"notes": ["Every transition is moved up by 1.22 eV, which makes the least direct gap 1.72 eV, as in HSE06. The band gap in HSE06 is 1.44 eV, and without phonons nothing is absorbed between the two.", "The transition across r²SCAN's least direct gap is weak: its Kane energy 2|p|²/m is 0.05 eV, as a mean over polarisations. No transition at that point up to 3.0 eV higher has a mean Kane energy of 1 eV.", "Some polarisation reaches 1 per μm at 1.72 eV, and at 1.81 eV all of them do, a spread of 0.10 eV. The first polarisation lies at 10° from b and the last at 11° from c, 90° apart.", "Up to 9 eV, the mean ε₂, smoothed, has peaks of 4.8 at 2.0 eV, 1.0 at 4.0 eV and 0.51 at 5.4 eV.", "Light of 589 nm lies above the direct gap, so the index there is the real part of a complex one, which we haven't tested and which can change fast with the wavelength. The mean index doesn't rise from 656 nm to 486, where it is 2.78 and 1.73, so it has no Abbe number.", "Sunlight (AM1.5G) offers 31.2 mA/cm² above the band gap of 1.44 eV, of which a film 500 nm thick on a mirror, with no reflection at its front, absorbs 21.9 by direct transitions. With only the radiative loss of a perfect absorber with that gap, a film's efficiency would be 22.9%. That is as uncertain as the absorption near the edge.", "The shift exceeds the gap that it corrects, so the strength of the absorption near the edge is uncertain. Where that absorption is strong, the index is uncertain too, even at long wavelengths. In a magnet one shift for all transitions is crude, and those within an ion's own shell, which colour many such crystals, are missing. Local fields, which are strong in a molecule or a molecular ion, would lower the index most along its bonds, and can halve the birefringence.", "The remaining notes are on the crystal's structure and ground state.", "Without a U, the gap in r²SCAN of a compound with moments on an open d shell can be several times too narrow."]}, "run_times": {"this_property": ["HSE06 single point with band energies (24 atoms, 30 k-points, bands at 8 k-points, spin-polarised): 80 s on 16 vCPUs (AMD EPYC).", "r²SCAN single point with independent-particle optics, 2 runs (24 atoms, 294 k-points, spin-polarised): 72 s (1 k-point for the optics, 28 empty bands) and 40 min (67 empty bands) on 16 vCPUs (AMD EPYC).", "Together these used 11 vCPU-hours."]}}